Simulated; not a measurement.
{"formula": "Cs4SrCl6", "space_group": "R-3c", "property": "relaxed structure and formation energy", "method": {"name": "r²SCAN+rVV10", "program": "dft"}, "notes": ["A learned potential took the relaxation's first steps, and DFT finished it. No distortion of lower symmetry was looked for, except any that an order of spins or orbitals brings, so the crystal may be unstable against one.", "The hull is built from a list of measured and predicted phases of these elements, in the same method. Most of those were relaxed by a learned potential and then loosely by DFT, which in a few left the potential's cell as it was.", "A label such as Cs1 counts that element's sites, in the structure's order.", "The formation energy is relative to bcc Cs, fcc Sr (ferromagnetic in r²SCAN+rVV10, unlike the real metal; the moments lower that metal by about 8 meV per Sr atom) and Cl₂ molecules.", "Our list of phases has no other structure of this formula, so none was compared.", "The gap of a halide in r²SCAN+rVV10 is typically 25 to 35% too narrow, by our tests."], "structure": {"cell": {"a": 13.064, "c": 16.629}, "sites": [["Cs", "6a", 0, 0, 0.25], ["Cs", "18e", 0.3703, 0, 0.25], ["Sr", "6b", 0, 0, 0], ["Cl", "36f", 0.0262, 0.1906, 0.3994]], "relaxed_in": "r²SCAN+rVV10", "before_relaxation": {"source": "a calculated one from the Alexandria database", "space_group": "R-3c", "cell": {"a": 13.47, "c": 16.923}, "sites": [["Cs", "6a", 0, 0, 0.25], ["Cs", "18e", 0.3682, 0, 0.25], ["Sr", "6b", 0, 0, 0], ["Cl", "36f", 0.025, 0.1867, 0.3998]]}}, "values": {"formation_energy_eV_per_atom": -2.495, "energy_above_hull_meV_per_atom": 15, "cohesive_energy_eV_per_atom": 3.67, "band_gap_eV": 5.59, "gap_is_direct": true, "least_direct_gap_eV": 5.59, "density_g_per_cm3": 3.37, "volume_Å3_per_atom": 37.24, "magnetic_order": "none", "dimensions_of_bonding": 3, "is_polar": false, "nearest_neighbours_Å": {"Sr–Cl": 2.87, "Cs–Cl": 3.41}, "neighbours": {"Cs1": "6 Cl at 3.41 Å [distorted CsCl₆ trigonal prism]", "Cs2": "8 Cl (2 at 3.54, 4 at 3.55 and 2 at 3.66 Å)", "Sr": "6 Cl at 2.87 Å [SrCl₆ octahedron]", "Cl": "1 Sr at 2.87 Å and 5 Cs at 3.41 to 3.66 Å"}, "lowest_mixture_of_other_formulas": [{"formula": "CsCl", "space_group": "Pm-3m", "share_of_atoms": 0.636, "formation_energy_eV_per_atom": -2.341, "structure_is_from": "the Materials Project"}, {"formula": "CsSr2Cl5", "space_group": "P2_1/c", "share_of_atoms": 0.364, "formation_energy_eV_per_atom": -2.806, "structure_is_by_analogy": true}], "energy_above_that_mixture_meV_per_atom": 15}, "notes_on_the_results": {"notes": ["The relaxed crystal is itself among the listed phases, one from Alexandria.", "No moments survive from a start with parallel spins.", "The band gap is direct, at Γ."], "on_the_method": {"known_error": "On compounds with a large volume per atom in our tests, it missed measured formation enthalpies by 0.06 eV per atom and volumes by 1.7% on average. Its competing phases and elements may have used any of our builds. Put on one zero, their energies agreed within 0.13 meV per atom in nine of ten, but about one magnetic run in fifty ended in another state."}}, "run_times": {"relaxation_and_ground_state": ["The learned potential PET-MAD, first guess at the structure, which DFT may not use (22 atoms): 11 s on 4 vCPUs (AMD EPYC).", "r²SCAN+rVV10 single point (22 atoms, 3×3×3 k-mesh, spin-polarised): 16 s on 16 vCPUs (Intel Xeon).", "r²SCAN+rVV10 relaxation, 2 runs (22 atoms): 10 s (3×3×3 k-mesh, 5 steps) and 15 s (54 k-points, 2 steps) on 16 vCPUs.", "r²SCAN+rVV10 single point with band energies, 2 runs (22 atoms, 3×3×3 k-mesh): 12 s (bands at 8 k-points) and 16 s (bands at 24 k-points) on 16 vCPUs (Intel Xeon).", "Together these used 19 vCPU-minutes."]}}